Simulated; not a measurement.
{"formula": "AgCoRhF6", "space_group": "P312", "property": "electronic permittivity and Born charges", "method": {"name": "HSE06 perturbation theory, with the ions held, on the structure from r²SCAN+U (U = 2.3 eV on Co), in its magnetic order", "program": "dft", "known_error": "In our tests of HSE06 on 15 magnetic insulators, beside four in which it gave no value or didn't finish, the electronic permittivity was typically 6% from the measured one, and no crystal's mean error was much over 10%, except in two compounds of Eu, whose values were 20 and 51% too high."}, "notes": ["The indices and the reflectance, at normal incidence, hold well below the gap and above the vibrations, and the polarisability is by Clausius and Mossotti's relation. A single permittivity is a mean over directions, and the single index and the reflectance follow from the mean electronic permittivity. The principal indices are listed lowest first, and the birefringence is their spread.", "Tensors have x along a and y in the plane of a and b, and a Born tensor is that of the atom at its site's listed position, with a row for each direction of the field.", "The structure's stability wasn't tested in HSE06.", "The remaining notes are on the crystal's structure and ground state.", "In our tests on five chlorides and bromides, the gap in r²SCAN with a U was up to 1.5 eV too narrow. We have tested no fluoride, whose gap may be several eV too narrow.", "r²SCAN+U can choose the wrong magnetic order, or give one to a crystal that really has none."], "caution": "The crystal's structure or ground state is in some doubt; see the notes after the results.", "values": {"electronic_permittivity": 2.66, "refractive_index": 1.63, "principal_refractive_indices": [1.577, 1.658, 1.658], "birefringence": 0.08, "reflectance_below_the_gap": 0.058, "electronic_polarisability_Å3_per_formula_unit": 10.8, "electronic_permittivity_tensor": [[2.75, 0, 0], [0, 2.75, 0], [0, 0, 2.49]], "born_charges_e": [{"site": "Ag", "mean": 1.42, "tensor": [[1.32, 0, 0], [0, 1.32, 0], [0, 0, 1.62]]}, {"site": "Co", "mean": 2.2, "tensor": [[2.53, 0, 0], [0, 2.53, 0], [0, 0, 1.53]]}, {"site": "Rh", "mean": 2.74, "tensor": [[3.07, 0, 0], [0, 3.07, 0], [0, 0, 2.08]]}, {"site": "F", "mean": -1.06, "tensor": [[-0.8, -0.28, 0.41], [-0.2, -1.5, 0.25], [0.4, 0.28, -0.87]]}]}, "structure": {"cell": {"a": 5.348, "c": 5.122}, "sites": [["Ag", "1a", 0, 0, 0], ["Co", "1d", "1/3", "2/3", 0.5], ["Rh", "1f", "2/3", "1/3", 0.5], ["F", "6l", 0.3605, 0.0088, 0.7062]], "relaxed_in": "r²SCAN+U (U = 2.3 eV on Co)", "starting_structure": "a calculated one from the Alexandria database"}, "ground_state": {"method": "r²SCAN+U", "program": "dft", "energy_above_hull_meV_per_atom": 24, "magnetic_order": "ferromagnetic", "kind_of_order_is_decided_in_this_method": false}, "notes_on_the_results": {"notes": ["The remaining notes are on the crystal's structure and ground state.", "The magnetic order is undecided, since the lowest states are too close to rank with confidence."]}, "run_times": {"this_property": ["HSE06 single point (9 atoms, 4×4×4 k-mesh, spin-polarised): 51 s on 16 vCPUs (AMD EPYC).", "HSE06 DFPT permittivity and Born charges with their ground state (9 atoms, 4×4×4 k-mesh, further k-points of its own for the field's response, spin-polarised): 1.9 min on 32 vCPUs (AMD EPYC).", "Together these used 73 vCPU-minutes."]}}